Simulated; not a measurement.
{"formula": "Ba3PtZn3", "space_group": "C2/m", "property": "relaxed structure and formation energy", "method": {"name": "r²SCAN", "program": "our DFT code", "known_error": "On alloys and other crystals with few anions or none in our tests, it missed measured formation enthalpies by 0.05 eV per atom and volumes by 1.5% on average. Its competing phases and elements may have used any of our builds. Put on one zero, their energies agreed within 0.13 meV per atom in nine of ten, but about one magnetic run in fifty ended in another state."}, "notes": ["A learned potential took the relaxation's first steps, and DFT finished it. No distortion of lower symmetry was looked for, except any that an order of spins or orbitals brings, so the crystal may be unstable against one.", "The values with spin–orbit coupling rest on a further run, with no atom moved. All the others leave it out. In our tests on six compounds, our DFT code and VASP differed by 0.01 eV per atom on average in the coupling's effect on the formation energy.", "The hull is built from a list of measured and predicted phases of these elements, in the same method. Most of those were relaxed by a learned potential and then loosely by DFT, which in a few left the potential's cell as it was.", "In our tests the cohesive energies of 22 transition metals missed by 0.4 eV per atom on average, and a compound carries its elements' errors in proportion.", "The states at the Fermi level are averaged over about 0.1 eV.", "A label such as Ba1 counts that element's sites, in the structure's order.", "The formation energy is relative to bcc Ba, fcc Pt and hcp Zn.", "Our list of phases has no other structure of this formula, so none was compared."], "values": {"formation_energy_eV_per_atom": -0.408, "energy_above_hull_meV_per_atom": 46, "cohesive_energy_eV_per_atom": 2.72, "band_gap_eV": 0.0, "states_at_fermi_level_per_eV_per_atom": 0.59, "unenhanced_sommerfeld_coefficient_mJ_per_K2_per_mol_of_atoms": 1.38, "density_g_per_cm3": 6.24, "volume_Å3_per_atom": 30.55, "magnetic_order": "none", "formation_energy_with_spin_orbit_eV_per_atom": -0.395, "band_gap_with_spin_orbit_eV": 0.0, "states_at_fermi_level_with_spin_orbit_per_eV_per_atom": 0.6, "dimensions_of_bonding": 3, "is_polar": false, "nearest_neighbours_Å": {"Pt–Zn": 2.63, "Zn–Zn": 2.84, "Ba–Zn": 3.26}, "neighbours": {"Ba1": "7 Zn at 3.31 to 3.82 Å, 3 Pt (2 at 3.36 and 1 at 3.53 Å) and 3 Ba (1 at 3.68 and 2 at 4.11 Å) [1 more Pt at 4.04 Å]", "Ba2": "7 Zn at 3.30 to 3.61 Å", "Ba3": "6 Zn at 3.26 to 3.66 Å, 2 Pt at 3.34 Å and 2 Ba at 4.11 Å", "Pt": "4 Zn (2 at 2.63, 1 at 2.64 and 1 at 2.65 Å) and 5 Ba (2 at 3.34, 2 at 3.36 and 1 at 3.53 Å)", "Zn1": "3 Pt (2 at 2.63 and 1 at 2.64 Å), 2 Zn at 3.08 Å and 6 Ba at 3.31 to 3.82 Å", "Zn2": "2 Zn at 2.84 and 3.00 Å (122° apart) and 7 Ba at 3.30 to 3.61 Å", "Zn3": "1 Pt at 2.65 Å, 1 Zn at 2.84 Å (Pt–Zn–Zn 122°) and 7 Ba at 3.26 to 3.66 Å"}, "lowest_mixture_of_other_formulas": [{"formula": "BaZn5", "space_group": "Cmcm", "share_of_atoms": 0.429, "formation_energy_eV_per_atom": -0.26, "structure_is_from": "the Materials Project"}, {"formula": "Ba3Pt", "space_group": "R-3", "share_of_atoms": 0.286, "formation_energy_eV_per_atom": -0.579, "structure_is_from": "our own calculations"}, {"formula": "Ba2PtZn", "space_group": "R3m", "share_of_atoms": 0.286, "formation_energy_eV_per_atom": -0.618, "structure_is_from": "Alexandria"}], "energy_above_that_mixture_meV_per_atom": 46}, "structure": {"cell": {"a": 12.038, "b": 4.5, "c": 16.56, "beta": 107.54}, "sites": [["Ba", "4i", 0.0176, 0, 0.3933], ["Ba", "4i", 0.1056, 0, 0.9201], ["Ba", "4i", 0.248, 0, 0.2441], ["Pt", "4i", 0.2786, 0, 0.6141], ["Zn", "4i", 0.306, 0, 0.4619], ["Zn", "4i", 0.4043, 0, 0.9175], ["Zn", "4i", 0.4496, 0, 0.7588]], "relaxed_in": "r²SCAN", "before_relaxation": {"source": "a calculated one from the Alexandria database", "space_group": "C2/m", "cell": {"a": 12.198, "b": 4.522, "c": 16.704, "beta": 107.54}, "sites": [["Ba", "4i", 0.021, 0, 0.3929], ["Ba", "4i", 0.1045, 0, 0.9203], ["Ba", "4i", 0.2496, 0, 0.2437], ["Pt", "4i", 0.2763, 0, 0.6147], ["Zn", "4i", 0.3106, 0, 0.4622], ["Zn", "4i", 0.4006, 0, 0.9174], ["Zn", "4i", 0.4496, 0, 0.7585]]}}, "notes_on_the_results": {"notes": ["No lower state came from starting with parallel or opposed spins. The first, coarse run had moments, which died in the relaxation."]}, "run_times": {"relaxation_and_ground_state": ["The learned potential PET-MAD, first guess at the structure, which DFT may not use (14 atoms): 14 s on 4 vCPUs (AMD EPYC).", "Our DFT code, r²SCAN single point, 3 runs (14 atoms): from 23 s (90 k-points, light settings) to 37 s (25 k-points, spin-polarised) on 4 vCPUs, summing to 84 s.", "Our DFT code, r²SCAN single point, 10 runs: from 13 s (14 atoms, 225 k-points) to 44 s (28 atoms, 45 k-points, spin-polarised, light settings) on 16 vCPUs (AMD EPYC), summing to 4.4 min.", "Our DFT code, r²SCAN relaxation (14 atoms, 108 k-points, spin-polarised, 5 steps): 44 s on 16 vCPUs (AMD EPYC).", "Our DFT code, r²SCAN single point with band energies (14 atoms, 120 k-points, bands at 168 k-points): 28 s on 16 vCPUs (AMD EPYC).", "Our DFT code, r²SCAN single point with density of states (14 atoms, 54 k-points, 432-point k-mesh for the density of states): 18 s on 16 vCPUs (AMD EPYC).", "Our DFT code, r²SCAN+SOC single point with density of states (14 atoms, 54 k-points, 432-point k-mesh for the density of states): 68 s on 16 vCPUs (AMD EPYC).", "Together these used 2.0 vCPU-hours."]}}